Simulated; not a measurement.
{"title": "Cl* + H* → HCl(g), with one atom from each of two neighbouring top atoms that aren't dimerised (SiH–Cl and SiH–H) on otherwise H-covered Si(001)-2×1, strained by −1.5% in its plane", "sort": "recombinative desorption", "process": "epitaxy on Si from the vapour, or its doping, pretreatment or contamination", "equation": "Cl* + H* → HCl(g)", "surface": "H-covered Si(001)-2×1, strained by −1.5% in its plane: rows of dimers, of which one in eight is opened into two units like those of the dihydride. Each dangling bond bears H, except at the reacting site. The site is two neighbouring top atoms that aren't dimerised (Si and Si), of which the first bears Cl and the second H. Each also has an outer H. In this step one atom leaves each of the two, so that they can dimerise. Both can instead leave one of them, which for H₂ on Si has a far lower barrier, so this needn't be the face's own. In the equation, * marks a group on the surface.", "series": [{"series": "recombinative desorption, as the strain changes (reaction: Cl* + H* → HCl(g); crystal: Si; face: (001)-2×1; cover of the other sites: H; with one atom from each of two neighbouring top atoms that aren't dimerised (SiH–Cl and SiH–H))", "what_changes": "the strain", "here": "strained by −1.5% in its plane"}, {"series": "recombinative desorption, as the site changes (reaction: Cl* + H* → HCl(g); crystal: Si; face: (001)-2×1; cover of the other sites: H; strain: strained by −1.5% in its plane)", "what_changes": "the site", "here": "with one atom from each of two neighbouring top atoms that aren't dimerised (SiH–Cl and SiH–H)"}, {"series": "recombinative desorption, as the reaction changes (crystal: Si; face: (001)-2×1; cover of the other sites: H; site: two neighbouring top atoms that aren't dimerised; strain: strained by −1.5% in its plane)", "what_changes": "the reaction", "here": "Cl* + H* → HCl(g), with one atom from each of two neighbouring top atoms that aren't dimerised (SiH–Cl and SiH–H)"}, {"series": "recombinative desorption, as the crystal changes (reaction: Cl* + H* → HCl(g); face: (001)-2×1; cover of the other sites: H; site: two neighbouring top atoms that aren't dimerised; strain: strained by −1.5% in its plane)", "what_changes": "the crystal", "here": "Si, with one atom from each of two neighbouring top atoms that aren't dimerised (SiH–Cl and SiH–H)"}], "method": {"slab": "The slab has 7 atomic layers, and was built, before its strain, at the bulk's r²SCAN+rVV10 lattice constants. Its lowest two layers are held, as is the underside's ending of H. The top's reconstruction and cover were chosen, and weren't tested against others. For this record DFT relaxed all but the 64 held atoms of the slab's 162 (Si₁₁₂H₄₉Cl), in a periodic cell of 15.14 by 15.14 Å at 90° (2.29 nm²) that is 25 Å high.", "dft": "Plane-wave PAW DFT in our DFT code, with a cutoff of 510 eV (around which the plane waves fade out), the single k-point (0.25, 0.25), Gaussian smearing of 0.02 eV and a dipole correction. Each gas is one molecule in a box, at the same cutoff. Structures were converged on r²SCAN+rVV10's own forces, to 0.03 eV/Å unless a doubt says otherwise, by our optimiser, in which a learned potential only chooses the next point. Each energy is then a single point with a search for lower electronic states, magnetic ones included. The values in HSE06-D3(BJ), rev-vdW-DF2, RPBE and ωB97M-V are such single points on r²SCAN+rVV10's structures, and not those methods' own minima or saddles. RPBE has no dispersion term, so can put a state that dispersion binds, as it does a large adsorbed molecule, far too high. The values on a finer k-mesh are single points on the same structures. VASP 6.6.1 repeated r²SCAN+rVV10's single points, with its own PAW datasets and a cutoff of 600 eV.", "search": "Paths were searched with the potential PET-MAD (PET-MAD-S 1.6, learned from r²SCAN without spin), with D3(BJ) added. From 1 choice of reacting atoms it relaxed 283 poses with the bonds half made, tried to climb from 2 of them to saddles, and drove the bonds from 30 other starts, and found 16 paths, repeats included. One of the lowest paths was then tried in DFT. Each saddle has a negative curvature in DFT, and was followed down on both sides. A lower path, or another reaction altogether, may exist.", "clusters": "A value “on a cluster” is the slab's in ωB97M-V, plus the named method's less ωB97M-V's on H15ClSi9, which is cut from each structure around the reacting atoms, with H on its 12 cut bonds. A gas is its own cluster. Those runs are our DFT code's, all-electron and scalar-relativistic, with the functionals in x2c-TZVPPall with added diffuse functions, and with no counterpoise correction. CCSD(T) is on restricted Hartree–Fock orbitals, with a frozen core and frozen natural orbitals, in x2c-TZVPPall, and MP2 adds the step to x2c-QZVPPall with diffuse functions, without extrapolating. Whatever the cluster leaves out, such as most of a molecule's binding by dispersion, stays the hybrid's. As a test of the cut, the change from r²SCAN+rVV10 to ωB97M-V in the barrier differs by 0.02 eV between cluster and slab, or 1% of that value.", "zero_point_terms": "They are harmonic, from the vibrations of 10 atoms at and around the reacting bonds, with all the others held. Each is for r²SCAN+rVV10's own states, and needn't suit a method whose value is between others."}, "known_errors": ["This sort of step missed our check against measurements. Against 6 measured barriers to the desorption of H₂ from Si, Ge and diamond, and of HCl and HBr from Ge, with zero-point terms added and the lowest of our mechanisms for each, r²SCAN+rVV10 was off by 0.33 eV on average (15% of their mean size), and too high in 4. On the same structures the error was 0.34 eV (15%) in HSE06-D3(BJ), 0.43 eV (19%) in rev-vdW-DF2, 0.49 eV (21%) in RPBE. Of 8 differences over 0.3 eV between those cases, r²SCAN+rVV10 had the right sign in 8, and was off by 0.63 eV (39%) on average. Most of the references rest on desorption peaks with an assumed prefactor, and are uncertain by about 15%. The largest misses, on diamond, are each for one mechanism. ", "In 94 random steps of this kind, a second search with two to four times the tries found a path more than 0.1 eV lower, or one with no barrier, in 6, where barriers averaged 1.0 eV. Six slower ones hadn't ended, and neither search can find a mechanism that wasn't among its routes.", "On our structures, mostly of non-metals, VASP's single points repeated 133 of r²SCAN+rVV10's barriers to 0.008 eV on average (1% of their mean size), and 159 reaction energies to 0.012 eV (1%). A finer k-mesh moved such values by under 0.01 eV on average (under 1%), and by 0.17 eV at most.", "Energies are electronic ones, extrapolated to no smearing, with no zero-point, thermal or entropy terms and no spin–orbit coupling. They hold for this slab and coverage, and the slab's size wasn't varied for this case."], "reacting_bonds": {"site_and_mechanism": "the two groups join and leave", "bonds_to_form": ["Cl162–H161"], "bonds_to_break": ["Si12–H161"], "pairs_that_the_search_drew_together": ["Si11–Si12"], "bonds_free_to_break_or_stay": ["Si11–Cl162"]}, "outcome": "One saddle was found on the path.", "values": [{"quantity": "barrier", "definition": "The energy of the saddle less that of the surface before the step.", "eV": {"r²SCAN+rVV10": 2.08, "CCSD(T) on a cluster": 2.33, "HSE06-D3(BJ)": 2.15, "rev-vdW-DF2": 1.93, "RPBE": 1.95, "ωB97M-V": 2.33, "r²SCAN+rVV10 on a finer k-mesh": 2.08, "r²SCAN+rVV10 in VASP": 2.09}, "agreement": "The slab's 4 methods with dispersion span 0.40 eV, or 19% of r²SCAN+rVV10's value.", "zero_point_term_to_add_eV": {"r²SCAN+rVV10": -0.09}}, {"quantity": "reverse barrier", "definition": "The energy of the saddle less that of the path's end.", "eV": {"r²SCAN+rVV10": 1.31, "CCSD(T) on a cluster": 1.58, "HSE06-D3(BJ)": 1.42, "rev-vdW-DF2": 1.21, "RPBE": 1.52, "ωB97M-V": 1.5, "r²SCAN+rVV10 on a finer k-mesh": 1.31, "r²SCAN+rVV10 in VASP": 1.33}, "agreement": "The slab's 4 methods with dispersion span 0.29 eV, or 22% of r²SCAN+rVV10's value.", "zero_point_term_to_add_eV": {"r²SCAN+rVV10": -0.03}}, {"quantity": "reaction energy", "definition": "The energy of the products apart less that of the surface before the step. It's negative where the step releases energy. The surface after was relaxed from this path's end, and may not be in its lowest form.", "eV": {"r²SCAN+rVV10": 0.89, "CCSD(T) on a cluster": 0.89, "HSE06-D3(BJ)": 0.89, "rev-vdW-DF2": 0.85, "RPBE": 0.36, "ωB97M-V": 0.97, "r²SCAN+rVV10 on a finer k-mesh": 0.9, "r²SCAN+rVV10 in VASP": 0.9}, "agreement": "The slab's 4 methods with dispersion agree on the sign, and span 0.12 eV, or 13% of r²SCAN+rVV10's value. RPBE, without dispersion, has the same sign as r²SCAN+rVV10.", "zero_point_term_to_add_eV": {"r²SCAN+rVV10": -0.07}}, {"quantity": "reaction energy before anything leaves", "definition": "The energy of the path's end less that of the surface before the step.", "eV": {"r²SCAN+rVV10": 0.76, "CCSD(T) on a cluster": 0.75, "HSE06-D3(BJ)": 0.73, "rev-vdW-DF2": 0.73, "RPBE": 0.44, "ωB97M-V": 0.83, "r²SCAN+rVV10 on a finer k-mesh": 0.77, "r²SCAN+rVV10 in VASP": 0.76}, "agreement": "The slab's 4 methods with dispersion agree on the sign, and span 0.10 eV, or 13% of r²SCAN+rVV10's value. RPBE, without dispersion, has the same sign as r²SCAN+rVV10.", "zero_point_term_to_add_eV": {"r²SCAN+rVV10": -0.06}}, {"quantity": "desorption energy of what leaves", "definition": "The energy of the products apart less that of the path's end. It includes the surface's relaxation afterwards, and no barrier to it was searched for.", "eV": {"r²SCAN+rVV10": 0.13, "CCSD(T) on a cluster": 0.14, "HSE06-D3(BJ)": 0.17, "rev-vdW-DF2": 0.12, "RPBE": -0.07, "ωB97M-V": 0.14, "r²SCAN+rVV10 on a finer k-mesh": 0.13, "r²SCAN+rVV10 in VASP": 0.14}, "agreement": "The slab's 4 methods with dispersion agree on the sign, and span 0.05 eV, or 38% of r²SCAN+rVV10's value. RPBE, without dispersion, has the opposite sign to r²SCAN+rVV10.", "zero_point_term_to_add_eV": {"r²SCAN+rVV10": -0.01}}], "rate_constants": {"about": "log₁₀ of rates in s⁻¹ over one saddle at one site, by harmonic transition-state theory. Each takes its method's energies, and r²SCAN+rVV10's quantum vibrations of the atoms that the zero-point terms cover, with those under 50 cm⁻¹ raised to that. The spread is that of the methods with dispersion. It isn't the whole error, since tunnelling, other paths, anharmonic motion and the other atoms' entropy are left out. None is given where a barrier is too low for the theory, or from a molecule that the method binds by under 3kT. They haven't been checked against measurements, and aren't rates of growth or etching.", "tables": [{"of": "From the surface before the step over the saddle.", "rates": [{"celsius": 400, "log10_per_second": {"r²SCAN+rVV10": -2.2, "CCSD(T) on a cluster": -4.1, "HSE06-D3(BJ)": -2.7, "rev-vdW-DF2": -1.1, "RPBE": -1.2, "ωB97M-V": -4.1}, "spread_in_decades": 3.0}, {"celsius": 600, "log10_per_second": {"r²SCAN+rVV10": 1.3, "CCSD(T) on a cluster": -0.2, "HSE06-D3(BJ)": 0.9, "rev-vdW-DF2": 2.1, "RPBE": 2.0, "ωB97M-V": -0.1}, "spread_in_decades": 2.3}, {"celsius": 800, "log10_per_second": {"r²SCAN+rVV10": 3.5, "CCSD(T) on a cluster": 2.3, "HSE06-D3(BJ)": 3.1, "rev-vdW-DF2": 4.2, "RPBE": 4.1, "ωB97M-V": 2.3}, "spread_in_decades": 1.9}, {"celsius": 1000, "log10_per_second": {"r²SCAN+rVV10": 5.0, "CCSD(T) on a cluster": 4.0, "HSE06-D3(BJ)": 4.7, "rev-vdW-DF2": 5.6, "RPBE": 5.5, "ωB97M-V": 4.0}, "spread_in_decades": 1.6}]}]}, "states": {"about": "All of these are r²SCAN+rVV10's, unless a key names another method. An atom's number is its place in the cell, and a bonded neighbour is any atom within about 1.3 times the sum of the covalent radii, which at a saddle can be a mere contact. Energies count from the surface before the step, with any arriving gas far away. An imaginary wavenumber is from DFT's curvature along a direction that the optimiser's model gave, so its size is a lower limit. Stiff vibrations are the harmonic ones above 1300 cm⁻¹, of the atoms around the reacting bonds alone. Bader's charges are left out where their basins were doubtful, and on a slab with covalent bonds between like atoms, where their signs can mislead. Löwdin's are on another scale, and are too positive by the electrons that their orbitals miss, as their mean shows. A slab's gap and edges are those of the whole thin slab at its k-points, surface states and underside included, so they aren't the material's own. Those points omit Γ, so they can overstate even the slab's gap, and serve only to compare states. Where a molecule has no bound empty level, its LUMO is a state of its box. The dipole is the whole cell's, and is positive where its positive end is on top.", "in_order": [{"state": "the surface before the step", "is": "a minimum", "energy_eV": 0.0, "lengths_Å": {"Cl162–H161": 2.66, "Si12–H161": 1.48, "Si11–Si12": 4.27, "Si11–Cl162": 2.07}, "stiff_vibrations_per_cm": [2173, 2177, 2238], "bonded_neighbours_Å": {"Si11": "H145 1.49, Cl162 2.07, Si23 2.34, Si27 2.34", "Si12": "H161 1.48, H146 1.49, Si24 2.33, Si28 2.33", "H161": "Si12 1.48", "Cl162": "Si11 2.07"}, "loewdin_charges_e": {"Si11": 0.49, "Si12": 0.27, "H161": -0.05, "Cl162": -0.24, "mean of all atoms": 0.04}, "gap_eV": {"r²SCAN+rVV10": 1.92, "HSE06-D3(BJ)": 2.39}, "band_edges_from_the_vacuum_eV": {"r²SCAN+rVV10": {"highest_filled": -5.38, "lowest_empty": -3.46}, "HSE06-D3(BJ)": {"highest_filled": -5.64, "lowest_empty": -3.25}}, "dipole_e_Å": 0.11}, {"state": "the path's start", "is": "a minimum", "energy_eV": 0.0, "lengths_Å": {"Cl162–H161": 2.66, "Si12–H161": 1.48, "Si11–Si12": 4.27, "Si11–Cl162": 2.07}}, {"state": "the saddle", "is": "a saddle", "energy_eV": 2.08, "lengths_Å": {"Cl162–H161": 1.95, "Si12–H161": 1.7, "Si11–Si12": 2.89, "Si11–Cl162": 3.17}, "angles_deg": {"Si12–H161–Cl162": 121, "Si11–Cl162–H161": 28}, "imaginary_wavenumber_per_cm": 574, "stiff_vibrations_per_cm": [1553, 2207, 2209], "bonded_neighbours_Å": {"Si11": "H145 1.48, H161 1.70, Si27 2.33, Si23 2.34, Si12 2.89", "Si12": "H146 1.48, H161 1.70, Si28 2.33, Si24 2.34, Si11 2.89", "H161": "Si12 1.70, Si11 1.70", "Cl162": "none"}, "loewdin_charges_e": {"Si11": 0.36, "Si12": 0.36, "H161": 0.04, "Cl162": -0.54, "mean of all atoms": 0.04}, "gap_eV": {"r²SCAN+rVV10": 1.88, "HSE06-D3(BJ)": 2.36}, "dipole_e_Å": -0.28}, {"state": "the path's end", "is": "a minimum", "energy_eV": 0.76, "lengths_Å": {"Cl162–H161": 1.28, "Si12–H161": 3.15, "Si11–Si12": 2.41, "Si11–Cl162": 4.15}, "stiff_vibrations_per_cm": [2139, 2150, 2910], "bonded_neighbours_Å": {"Si11": "H145 1.50, Si27 2.34, Si23 2.34, Si12 2.41", "Si12": "H146 1.49, Si28 2.34, Si24 2.34, Si11 2.41", "H161": "Cl162 1.28", "Cl162": "H161 1.28"}, "loewdin_charges_e": {"Si11": 0.14, "Si12": 0.14, "H161": 0.26, "Cl162": -0.18, "mean of all atoms": 0.04}, "gap_eV": {"r²SCAN+rVV10": 1.93, "HSE06-D3(BJ)": 2.41}, "dipole_e_Å": 0.1}, {"state": "the surface after the step", "is": "a minimum", "lengths_Å": {"Si11–Si12": 2.4}, "stiff_vibrations_per_cm": [2156, 2163], "bonded_neighbours_Å": {"Si11": "H145 1.49, Si27 2.34, Si23 2.34, Si12 2.40", "Si12": "H146 1.49, Si28 2.34, Si24 2.34, Si11 2.40"}, "loewdin_charges_e": {"Si11": 0.15, "Si12": 0.15, "mean of all atoms": 0.04}, "gap_eV": {"r²SCAN+rVV10": 1.93, "HSE06-D3(BJ)": 2.41}, "band_edges_from_the_vacuum_eV": {"r²SCAN+rVV10": {"highest_filled": -5.28, "lowest_empty": -3.35}, "HSE06-D3(BJ)": {"highest_filled": -5.54, "lowest_empty": -3.13}}, "dipole_e_Å": 0.24}, {"state": "the leaving gas", "is": "a molecule of HCl", "lengths_Å": {"Cl162–H161": 1.28}, "stiff_vibrations_per_cm": [2969], "bonded_neighbours_Å": {"H161": "Cl162 1.28", "Cl162": "H161 1.28"}, "loewdin_charges_e": {"H161": 0.28, "Cl162": -0.19, "mean of all atoms": 0.05}, "homo_lumo_gap_eV": {"r²SCAN+rVV10": 7.77, "HSE06-D3(BJ)": 8.29}}]}, "structures": {"about": "Positions in Å of the reacting groups and the atoms that hold them, with the vacuum along +z. The slab is periodic in its plane, so two bonded atoms may be printed a cell apart. The minima and saddles are r²SCAN+rVV10's.", "the path's start": "Si11 7.24 7.57 15.15; Si12 11.51 7.57 15.19; Si23 7.63 5.66 13.87; Si24 11.31 5.67 13.86; Si27 7.63 9.49 13.87; Si28 11.31 9.47 13.86; H145 5.77 7.57 15.38; H146 12.89 7.57 15.77; H161 10.56 7.57 16.33; Cl162 8.01 7.57 17.08", "the saddle": "Si11 8.02 7.60 15.10; Si12 10.91 7.60 15.10; Si23 7.66 5.63 13.91; Si24 11.27 5.63 13.90; Si27 7.69 9.51 13.80; Si28 11.24 9.51 13.80; H145 7.35 7.76 16.42; H146 11.59 7.75 16.42; H161 9.47 7.18 15.90; Cl162 9.46 5.79 17.26", "the path's end": "Si11 8.26 7.58 15.08; Si12 10.67 7.58 15.08; Si23 7.67 5.67 13.86; Si24 11.26 5.67 13.86; Si27 7.67 9.47 13.85; Si28 11.26 9.47 13.85; H145 7.71 7.59 16.47; H146 11.22 7.59 16.47; H161 9.38 6.76 17.84; Cl162 9.45 5.72 18.59"}, "run_times": ["relaxations with the learned potential PET-MAD and D3(BJ) (162 atoms): 25 s on 8 vCPUs (AMD EPYC).", "search for the step's paths with the learned potential PET-MAD and D3(BJ), 2 runs (162 atoms): 2,827 to 4,548 s each on 16 vCPUs (AMD EPYC).", "r²SCAN+rVV10 relaxation in our DFT code, with the learned potential PET-MAD choosing the steps, 3 runs (160 to 162 atoms): 49 to 216 s each on 16 vCPUs (AMD EPYC, Intel Xeon).", "r²SCAN+rVV10 single point in our DFT code, with a search for lower electronic states, 7 runs (160 to 162 atoms): 90 to 467 s each on 16 vCPUs (AMD EPYC, Intel Xeon).", "r²SCAN+rVV10 search for saddles and their ends in our DFT code, with the learned potential PET-MAD choosing the steps, 2 runs (162 atoms): 1,141 to 2,134 s each on 16 vCPUs (AMD EPYC).", "search for the lowest product with the learned potential PET-MAD and D3(BJ) (162 atoms): 246 s on 16 vCPUs (AMD EPYC).", "r²SCAN+rVV10 relaxation of a molecule in our DFT code, with the learned potential PET-MAD choosing the steps, 2 runs (2 atoms): 12 to 25 s each on 8 vCPUs (AMD EPYC, Intel Xeon).", "r²SCAN+rVV10 single point of a molecule in our DFT code, with a search for lower electronic states, 4 runs (2 atoms): 13 to 23 s each on 8 vCPUs (AMD EPYC, Intel Xeon).", "rev-vdW-DF2 single point of a molecule in our DFT code, with a search for lower electronic states, 2 runs (2 atoms): 9 to 13 s each on 8 vCPUs (AMD EPYC).", "RPBE single point of a molecule in our DFT code, with a search for lower electronic states, 2 runs (2 atoms): 5 to 8 s each on 8 vCPUs (AMD EPYC).", "HSE06-D3(BJ) single point of a molecule in our DFT code, with a search for lower electronic states, 2 runs (2 atoms): 10 to 17 s each on 8 vCPUs (AMD EPYC).", "ωB97M-V single point of a molecule in our DFT code, with a search for lower electronic states, 2 runs (2 atoms): 26 to 36 s each on 8 vCPUs (AMD EPYC).", "rev-vdW-DF2 single point in our DFT code, with a search for lower electronic states, 2 runs (160 to 162 atoms): 85 to 105 s each on 16 vCPUs (AMD EPYC).", "RPBE single point in our DFT code, with a search for lower electronic states, 2 runs (160 to 162 atoms): 60 to 93 s each on 16 vCPUs (AMD EPYC).", "HSE06-D3(BJ) single point in our DFT code, with a search for lower electronic states, 2 runs (160 to 162 atoms): 19 to 24 s each on one H200.", "ωB97M-V single point in our DFT code, with a search for lower electronic states, 2 runs (160 to 162 atoms): 56 to 65 s each on one H200.", "r²SCAN+rVV10 single point in our DFT code, with a search for lower electronic states, 2 runs (160 to 162 atoms): 294 to 358 s each on 32 vCPUs (AMD EPYC).", "r²SCAN+rVV10 force constants by finite differences in our DFT code, 5 runs (160 to 162 atoms): 517 to 921 s each on 16 vCPUs (AMD EPYC).", "r²SCAN+rVV10 force constants by finite differences in our DFT code, 2 runs (2 atoms): 19 to 30 s each on 8 vCPUs (AMD EPYC).", "rev-vdW-DF2 single points on 3 structures in our DFT code, with a search for lower electronic states (162 atoms): 245 s on 16 vCPUs (AMD EPYC).", "RPBE single points on 3 structures in our DFT code, with a search for lower electronic states (162 atoms): 189 s on 16 vCPUs (AMD EPYC).", "HSE06-D3(BJ) single points on 3 structures in our DFT code, with a search for lower electronic states (162 atoms): 52 s on one H200.", "ωB97M-V single points on 3 structures in our DFT code, with a search for lower electronic states (162 atoms): 175 s on one H200.", "r²SCAN+rVV10 single points on 3 structures in our DFT code, with a search for lower electronic states (162 atoms): 844 s on 32 vCPUs (Intel Xeon).", "single points of a molecule or a capped cluster in HSE06-D3(BJ), ωB97M-V, r²SCAN+rVV10, in a triple-zeta basis, in our DFT code, 5 runs (2 to 25 atoms): 5 to 50 s each on 8 vCPUs (AMD EPYC, Intel Xeon).", "CCSD(T) of a molecule or a capped cluster in a triple-zeta basis, with MP2 in a quadruple-zeta one, in our DFT code, 4 runs (23 to 25 atoms): 93 to 196 s each on 32 vCPUs (AMD EPYC, Intel Xeon).", "CCSD(T) of a molecule or a capped cluster in a triple-zeta basis, with MP2 in a quadruple-zeta one, in our DFT code (2 atoms): 5 s on 8 vCPUs (Intel Xeon)."]}